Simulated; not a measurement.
{"formula": "NbPd2Pt4", "space_group": "C2/m", "property": "plasma frequency and Fermi velocity", "method": {"name": "r²SCAN", "program": "The DFT code and BoltzTraP2 26.3.1", "known_error": "In our tests on 28 metals, its plasma frequencies missed the measured ones by 13% in the median and were mostly too high, most of all in the magnets Fe and FeSn, at 1.7 and 2.6 times the measured."}, "notes": ["BoltzTraP2 interpolated the bands from 1403 irreducible k-points. The sums over the Fermi surface are at 300 K, without spin–orbit coupling. The plasma frequency is Drude's, unscreened. All electrons are taken to have one mean free path λ, which isn't calculated. Correlations that make electrons heavier are left out."], "structure": {"cell": {"a": 8.85, "b": 3.921, "c": 6.259, "beta": 98.33}, "sites": [["Nb", "2a", 0, 0, 0], ["Pd", "4i", 0.2859, 0, 0.864], ["Pt", "4i", 0.1459, 0, 0.4217], ["Pt", "4i", 0.4329, 0, 0.2835]], "relaxed_in": "r²SCAN", "starting_structure": "a calculated one from the Alexandria database"}, "values": {"plasma_frequency_eV": 3.56, "rms_fermi_velocity_1e5_m_per_s": 3.05, "resistivity_times_mean_free_path_1e-16_ohm_m2": 13.3, "lowest_plasma_frequency_eV": 3.0, "highest_plasma_frequency_eV": 3.87, "resistivity_times_mean_free_path_along_best_axis_1e-16_ohm_m2": 11.7, "resistivity_times_mean_free_path_along_worst_axis_1e-16_ohm_m2": 17.5}, "ground_state": {"method": "r²SCAN", "program": "dft", "energy_above_hull_meV_per_atom": 58, "magnetic_order": "none"}, "notes_on_the_results": {"notes": ["The plasma frequency is 3.87 eV along b, 3.75 at 3° from a and 3.00 at 3° from the normal to the ab plane, with a root mean square of 3.56. On their own k-mesh, these sums have 0.80 states per eV and atom at the Fermi level.", "The resistivity times λ is 11.7 × 10⁻¹⁶ Ω m² at 3° from the normal to the bc plane, 12.2 along b and 17.5 at 3° from c, with a harmonic mean of 13.3."]}, "run_times": {"this_property": ["r²SCAN single point with band energies, 5 runs (7 atoms, 480 k-points): from 11 s (bands at 523 k-points) to 45 s (bands at 1,403 k-points) on 16 vCPUs (Intel Xeon), summing to 1.9 min.", "BoltzTraP2, band interpolation and Boltzmann transport, 3 runs (7 atoms, 5 bands): from 3 s (216 irreducible k-points) to 10 s (1,403 irreducible k-points) on 4 vCPUs (AMD EPYC), summing to 16 s.", "Together these used 31 vCPU-minutes."]}}